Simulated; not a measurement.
{"formula": "NaAg2EuF8", "space_group": "I422", "property": "relaxed structure and formation energy", "method": {"name": "r²SCAN", "program": "dft", "known_error": "On oxides and halides in our tests, it missed measured formation enthalpies by 0.07 eV per atom and volumes by 1% on average. Its competing phases and elements may have used any of our builds. Put on one zero, their energies agreed within 0.13 meV per atom in nine of ten, but about one magnetic run in fifty ended in another state."}, "notes": ["A learned potential took the relaxation's first steps, and DFT finished it. No distortion of lower symmetry was looked for, except any that an order of spins or orbitals brings, so the crystal may be unstable against one.", "The hull is built from a list of measured and predicted phases of these elements, in the same method. Most of those were relaxed by a learned potential and then loosely by DFT, which in a few left the potential's cell as it was.", "In our tests the cohesive energies of 22 transition metals missed by 0.4 eV per atom on average, and a compound carries its elements' errors in proportion.", "Our list of phases has no other structure of this formula, so none was compared.", "r²SCAN puts Eu's filled 4f levels too high, which narrows the gap of a compound of divalent Eu or closes it, and its volume can be 5% too small. It also binds trivalent Eu too weakly, by about 0.6 eV for each Eu atom beyond its usual error, in our test against measurement.", "Beside the open 4f shell of trivalent Ce, Eu or Yb, the gap in r²SCAN usually opens at the 4f levels, and was 4 to 8 times too narrow in our tests on five oxides.", "r²SCAN can choose the wrong magnetic order, or give one to a crystal that really has none."], "caution": "Some of these results are doubtful; see the notes after them.", "structure": {"cell": {"a": 5.511, "c": 10.918}, "sites": [["Na", "2a", 0, 0, 0], ["Ag", "4d", 0, 0.5, 0.25], ["Eu", "2b", 0, 0, 0.5], ["F", "16k", 0.1886, 0.2977, 0.6182]], "relaxed_in": "r²SCAN", "before_relaxation": {"source": "a calculated one, made by putting other elements into a structure from the Materials Project or the Crystallography Open Database and relaxing it with the learned potential PET-OMat", "space_group": "I422", "cell": {"a": 5.664, "c": 11.067}, "sites": [["Na", "2a", 0, 0, 0], ["Ag", "4d", 0, 0.5, 0.25], ["Eu", "2b", 0, 0, 0.5], ["F", "16k", 0.1795, 0.3033, 0.6179]]}}, "values": {"formation_energy_eV_per_atom": -2.508, "energy_above_hull_meV_per_atom": 0, "cohesive_energy_eV_per_atom": 3.84, "band_gap_eV": 0.75, "gap_is_direct": false, "least_direct_gap_eV": 0.79, "density_g_per_cm3": 5.44, "volume_Å3_per_atom": 13.82, "magnetic_order": "ferromagnetic", "kind_of_order_is_decided_in_this_method": false, "net_moment_μB_per_formula_unit": 8.0, "dimensions_of_bonding": 3, "is_polar": false, "nearest_neighbours_Å": {"Ag–F": 2.1, "Eu–F": 2.33, "Na–F": 2.42}, "neighbours": {"Na": "8 F at 2.42 Å", "Ag": "8 F (4 at 2.10 and 4 at 2.78 Å)", "Eu": "8 F at 2.33 Å", "F": "2 Ag at 2.10 and 2.78 Å, 1 Eu at 2.33 Å and 1 Na at 2.42 Å"}, "shortest_distances_of_other_pairs_Å": {"Na–Ag": 3.88, "Ag–Eu": 3.88, "Na–Eu": 3.9, "Ag–Ag": 3.9}, "lowest_mixture_of_other_formulas": [{"formula": "AgF2", "space_group": "Pbca", "share_of_atoms": 0.5, "formation_energy_eV_per_atom": -1.328, "structure_is_from": "the Materials Project"}, {"formula": "NaEuF4", "space_group": "I4_1/amd", "share_of_atoms": 0.5, "formation_energy_eV_per_atom": -3.683, "structure_is_by_analogy": true}], "energy_above_that_mixture_meV_per_atom": -3}, "notes_on_the_results": {"notes": ["Through its 8 F, Na shares edges with 8 Ag and 4 Eu. Through its 8 F, Ag shares edges with 4 Na, 4 Ag and 4 Eu. Through its 8 F, Eu shares edges with 4 Na and 8 Ag.", "The formation energy is relative to bcc Na, fcc Ag, distorted bcc Eu (antiferromagnetic in r²SCAN) and F₂ molecules.", "The relaxed crystal is itself among the listed phases, one built by analogy with a form of NaEuCu₂F₈.", "Its Eu has a moment of about 6 μB, which marks it as trivalent, or nearly so. The real trivalent ion has no moment in its ground state, since its orbital moment, which is left out here, cancels its spin. r²SCAN also puts its one empty majority-spin 4f level at or just above the Fermi level, which closes any real gap or makes it far too narrow.", "The magnetic order is undecided, since the lowest states are too close to rank with confidence.", "The band gap is indirect, from the zone-boundary point k = (0.5, 0.5, 0) to the zone-boundary point k = (0, 0, 1). Both edges of the gap belong to the majority spin. The least direct gap within one spin lies at a point near k = (0, 0, 0.76). Here k is in the reciprocal axes of the conventional cell."]}, "run_times": {"relaxation_and_ground_state": ["r²SCAN single point, 14 runs (spin-polarised): from 8 s (12 atoms, 75 k-points, light settings) to 1.8 min (48 atoms, 32 k-points, light settings) on 4 vCPUs, summing to 7.3 min.", "r²SCAN single point, 5 runs (spin-polarised): from 15 s (12 atoms, 8×8×8 k-mesh) to 1.9 min (48 atoms, 128 k-points) on 16 vCPUs, summing to 3.4 min.", "r²SCAN relaxation, 2 runs (12 atoms, spin-polarised): 28 s (147 k-points, 4 steps) and 45 s (5×5×5 k-mesh, 6 steps) on 4 vCPUs.", "r²SCAN relaxation (48 atoms, 30 k-points, spin-polarised, 5 steps): 54 s on 16 vCPUs (AMD EPYC).", "r²SCAN single point with band energies, 2 runs (12 atoms, 8×8×8 k-mesh, spin-polarised): 24 s (bands at 13 k-points) and 67 s (bands at 90 k-points) on 4 vCPUs.", "Together these used 1.8 vCPU-hours."]}}